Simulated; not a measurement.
{"formula": "LiPbUS4", "space_group": "Imma", "property": "effective masses", "method": {"name": "r²SCAN without spin–orbit coupling or phonons, as the bare bands' conductivity masses, averaged over each edge's carriers at 300 K", "program": "The DFT code and BoltzTraP2 26.3.1"}, "notes": ["A carrier's mass is the harmonic mean over directions.", "The distance to the next band is the least at one k-point, among the states within 0.1 eV of the edge.", "The masses are averaged over magnetic domains.", "The moments are held in their order, which a real crystal may have lost at 300 K. Another order, even of nearly the same energy, can halve or double a heavy mass.", "In reality an actinide's 5f bands are much changed by spin–orbit coupling and by correlation, which are left out, so the figures for any edge that is made of them are only a rough guide.", "The remaining notes are on the crystal's structure and ground state.", "A partly filled 5f shell has several states in r²SCAN, and a calculation can end in one that is up to 0.1 eV per atom above the lowest, with another gap and another ranking of the magnetic orders.", "The ground state's moments on uranium are the spins alone, without the orbital moments that spin–orbit coupling brings. The real moments on uranium, and their order, may be quite different, or they may vanish.", "r²SCAN puts the filled 5f levels of uranium too high and the empty ones too low, so the real gap may be much wider than r²SCAN's.", "With spin–orbit coupling a gap in r²SCAN is usually too narrow, so it needn't be nearer the real one than the gap without.", "r²SCAN can choose the wrong magnetic order, or give one to a crystal that really has none."], "caution": "Some of these results are doubtful; see the notes after them.", "values": {"electron_mass_mₑ": 8.3, "electron_masses_by_direction_mₑ": {"along b": 5.6, "along c": 9.2, "along a": 14}, "electron_density_of_states_mass_mₑ": 6.5, "effective_density_of_conduction_states_at_300_K_per_cm3": 4.2e+20, "distance_to_the_next_conduction_band_of_its_spin_eV": 0.0, "hole_mass_mₑ": 1.1, "hole_masses_by_direction_mₑ": {"along c": 0.69, "along a": 0.92, "along b": 5.0}, "hole_density_of_states_mass_mₑ": 3.6, "effective_density_of_valence_states_at_300_K_per_cm3": 1.7e+20, "distance_to_the_next_valence_band_of_its_spin_eV": 0.0}, "structure": {"cell": {"a": 8.312, "b": 9.099, "c": 9.035}, "sites": [["Li", "4a", 0, 0, 0], ["Pb", "4e", 0, 0.25, 0.6831], ["U", "4c", 0.25, 0.25, 0.25], ["S", "8h", 0, 0.066, 0.2739], ["S", "8i", 0.2039, 0.25, 0.9706]], "relaxed_in": "r²SCAN", "starting_structure": "a calculated one from the Alexandria database"}, "ground_state": {"method": "r²SCAN", "program": "dft", "energy_above_hull_meV_per_atom": 51, "magnetic_order": "antiferromagnetic"}, "notes_on_the_results": {"notes": ["The gap of these bands, 0.84 eV, is well under HSE06's, 1.60, so their edges may be other states than the real ones, or have other shapes.", "The magnetic cell is twice as large as the crystal's primitive cell. That folds the bands, so the next band can be the same one, brought from another wavevector."], "on_the_method": {"known_error": "We have no test on magnets or on bands as narrow as its electrons', whose masses depend strongly on the functional, and whose real carriers often hop as small polarons."}}, "run_times": {"this_property": ["r²SCAN single point with band energies, 7 runs (28 atoms, 64 k-points, spin-polarised): from 27 s (bands at 30 k-points) to 4.8 min (bands at 181 k-points) on 16 vCPUs, summing to 21 min.", "BoltzTraP2, band interpolation and Boltzmann transport (28 atoms, 22 bands, 643 irreducible k-points): 19 s on 4 vCPUs (AMD EPYC).", "Together these used 5.6 vCPU-hours."]}}